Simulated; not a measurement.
{"formula": "ZrO2", "space_group": "P4_2/nmc", "property": "point defect", "of": {"defect": "interstitial Ru"}, "method": {"name": "r²SCAN supercell at one k-point, searched from several starting structures in PBEsol, corrected for its size, and set against HSE06's band edges, with the energies of the states that are stable or nearly so from a larger supercell of 144 atoms", "program": "VASP 6.6.1, with our DFT code for the band edges and the permittivity, and pydefect 0.10.1 for the correction", "known_error": "Twenty-nine levels of Ti to Cu, nearly all in tetrahedral semiconductors, were 0.2 eV from measured ones on average, but both in gaps of over 3.5 eV were 0.8 too high; formation energies were 0.5 eV off for Schottky and Frenkel pairs, nearly all in halides, and a like calculation of neutral oxygen vacancies was 0.8 eV off; those tests had no larger supercell and no 4d or 5d guest."}, "notes": ["Charges from +4 to 0 were calculated, in a supercell of 60 atoms whose images lie 9.6 Å apart. There, at one mean-value k-point, away from Γ, VASP relaxed twelve defect structures with PBEsol, and then, with r²SCAN, the best at each charge that the defect held. A relaxation stops, often at its first step in the second functional, once it is predicted to gain under 4 meV more in the first or 8 meV in the second, and that gain is counted. One that runs out of steps may have up to 50 meV left. The size correction (after Kumagai and Oba) uses a static permittivity of 18 to 75 by axis.", "The remaining notes are on the crystal's structure and ground state.", "The gap in r²SCAN is typically 20 to 30% too narrow, by our tests."], "caution": "Some of these results are doubtful; see the notes after them.", "structure": {"origin_choice": 2, "cell": {"a": 3.601, "c": 5.228}, "sites": [["Zr", "2a", 0.75, 0.25, 0.75], ["O", "4d", 0.25, 0.25, 0.0532]], "relaxed_in": "r²SCAN", "starting_structure": "a calculated one from the Materials Project"}, "values": {"host_band_gap_eV": 5.71, "stable_charges": [4, 3, 2, 0], "further_charges_may_be_stable": true, "transition_levels": [{"charges": "+4/+3", "above_valence_band_eV": 1.7, "below_conduction_band_eV": 4.01}, {"charges": "+3/+2", "above_valence_band_eV": 2.27, "below_conduction_band_eV": 3.44}, {"charges": "+2/0", "above_valence_band_eV": 4.28, "below_conduction_band_eV": 1.42}], "formation_energy_with_fermi_level_at_valence_band_top_eV": {"+4": -6.31, "+3": -4.62, "+2": -2.35, "+1": 2.0, "0": 6.22}, "formation_energy_with_fermi_level_in_mid_gap_eV": 3.36, "growth_for_these_energies": {"favours_the_defect": "most", "chemical_potentials_from_elements_at_0_K_eV": {"Ru": 0.0}, "in_equilibrium_with": ["elemental Ru"]}, "unpaired_electrons": {"+4": 0, "+3": 1, "+2": 0, "0": 0}, "capture_of_a_carrier": {"charge_before": 3, "captures": "electron", "zero_phonon_line_eV": 3.44, "relaxation_energy_eV": 0.91, "mean_phonon_energy_meV": 67, "huang_rhys_factor": 13.6, "classical_barrier_to_nonradiative_capture_eV": 1.76, "emission_peak_if_radiative_eV": 2.53, "emission_width_at_300_K_eV": 0.63}}, "ground_state": {"method": "r²SCAN", "program": "our DFT code", "energy_above_hull_meV_per_atom": 27, "magnetic_order": "none"}, "notes_on_the_results": {"notes": ["Aligned by the mean electrostatic potential, HSE06's valence-band top lies 0.73 eV below r²SCAN's, and its conduction-band bottom 0.39 eV above r²SCAN's, whose gap is 4.59 eV with the supercell's settings. Unless it is said below, a deep level stays put while those edges move, so its depth changes by that edge's shift.", "With r²SCAN, VASP also relaxed the states that are stable or nearly so in a larger supercell, of 144 atoms whose images lie 12.7 Å apart, and corrected them likewise. That changed their energies by −0.24 eV at +4, −0.36 eV at +3, −0.25 eV at +2, −0.10 eV at +1 and +0.02 eV at 0. The results include those changes, while the structures, the relaxation that follows a capture and any other state's energy are the first cell's. Counting from the valence-band top, the first cell alone gave (+4/+3) at 1.81 eV; (+3/+2) at 2.16 eV; (+2/0) at 4.15 eV. A still larger cell might move (+4/+3), (+3/+2), (+2/0) and the formation energy by up to as much again, either way.", "The level (+2/0) takes more than one electron at once, but there the charge +1 lies 0.06 eV higher, so near that a negative U isn't shown.", "At a charge of +2, it has 6 O at 2.03 to 2.11 Å. At a charge of +3, with one unpaired electron and 75% of the atoms' spin on one Ru, it has 6 O at 1.99 to 2.05 Å. At a charge of +4, it has 8 O at 2.02 to 2.22 Å. At a charge of 0, it has 5 O at 2.03 to 2.33 Å and 1 Zr at 2.43 Å.", "At a charge of +3 the defect can capture an electron from the conduction-band bottom, which frees 3.44 eV. The atoms then move, by 1.6 amu^½ Å in mass-weighted distance, and give 0.91 eV to phonons, so the emission peaks at 2.53 eV. Of that relaxation, 0.40 eV is the correction for the cell's size, mostly for the ions' polarisation beyond it. The motion and its forces are only those within the cell. By the forces that set off that motion, the phonons' mean energy is 67 meV, and so the Huang–Rhys factor is 14. That makes the band 0.58 eV wide at half its height in the cold, and 0.63 eV at 300 K. The two states' parabolas cross 1.8 eV up, which is the classical barrier to capture without light. Any error in HSE06's gap passes into these energies. Stiff modes rule the phonons' mean energy, so the Huang–Rhys factor is a lower bound. This isn't the light of a transition within Ru's own d or f shells, which wasn't calculated. In our tests in GaN, this method's emission peaks were 0.15 to 0.9 eV too low.", "Where Ru has a partly filled d or f shell, its levels are less sure, since r²SCAN misplaces such a shell. No run was made at a negative charge, since the search stops where PBEsol shows no level of the defect's own for more electrons, so such a state isn't ruled out.", "With the Fermi level less than 1.58 eV above the valence-band top its energy is below zero, so it would form until it had pushed the Fermi level back.", "The size correction reaches 2.1 eV in the first supercell, so the energy at a charge of +4 is less sure. No charge more positive than +4 was calculated, though it may reach one, so a level may be missing, and the formation energy too high. Each charge's spin was chosen at a k-point that splits degenerate levels, and in PBEsol unless another came close there, so a higher one may be the true one. Only its likeliest places were calculated, so a lower one may have been missed. Only the nearest neighbours are listed, so longer bonds may be left out. HSE06 often makes so wide a gap too narrow, by a few tenths of an eV or, in the widest, by over 2 eV, so levels may lie further from one edge or both than is given, and one just inside the true gap may be missed. The edges' error also passes into the formation energies of charged states, and of those with a shallow or localised carrier.", "The functionals r²SCAN, HSE06 and DD-RSH-CAM agree that this defect can turn positive (a donor level), and that it is stable at a charge of +4, +3, +2 and 0. A level counts here however deep it is, and needn't dope the crystal. Further charges may be stable in each. Of the levels that can be compared, (+4/+3) differs most: r²SCAN, HSE06 and DD-RSH-CAM put it 30%, 22% and 22% of the way up their gaps, and differ by 8% of the gap. These results aren't independent: each hybrid starts from r²SCAN's structures and spins and tries no other charge, and r²SCAN takes HSE06's band edges.", "Across a series of dopants between the atoms in this crystal, r²SCAN, HSE06 and DD-RSH-CAM mostly agree on the trend of the levels that all three give as values. Among 11 dopants, 33 pairs of those levels have the same charges and lie at least 5% of the gap apart in some functional, and all three put 28 of these pairs in the same order. That leaves out any level that one of them doesn't settle, on which they may agree less. On whether a dopant can turn positive, negative, both or neither anywhere in the gap, they agree for 10 of the 11 whose stable charges all three give.", "The remaining notes are on the crystal's structure and ground state.", "The crystal lies 27 meV per atom above another structure of this formula, a measured one (COD 2300296) in space group P2_1/c."]}, "run_times": {"this_property": ["Our DFT code, r²SCAN single point (6 atoms, 150 k-points): 6 s on 4 vCPUs (Intel Xeon).", "Our DFT code, HSE06 single point with band energies (6 atoms, 72 k-points, bands at 4 k-points): 11 s on 16 vCPUs (AMD EPYC).", "Our DFT code, r²SCAN single point with band energies (6 atoms, 256 k-points, bands at 4 k-points): 9 s on 4 vCPUs (Intel Xeon).", "Our DFT code, r²SCAN DFPT Γ-point phonons, permittivity and Born charges with their ground state (6 atoms, 150 k-points, further k-points of its own for the field's response): 19 s on 4 vCPUs (AMD EPYC).", "pydefect, finite-size charge corrections, 20 runs: 2 s each on 4 vCPUs, summing to 40 s.", "Its runs, timed or not, include those on the perfect crystal, and any on an element, but not those behind its hull of competing phases."]}}